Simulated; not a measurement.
{"formula": "KZn(CO3)F", "space_group": "P-6c2", "property": "Seebeck coefficient against doping and temperature", "of": {"carriers": "electrons"}, "method": {"name": "Boltzmann equation at a constant relaxation time, on HSE06's bands with spin–orbit coupling, as our own script fitted them to its levels and r²SCAN's", "program": "The DFT code and BoltzTraP2 26.3.1", "known_error": "In our only tests with gaps over 1 eV in r²SCAN, on three oxides and TiCoSb, whose gaps reach 2.2 eV, it fell short of all 14 measured coefficients, typically by a third. Our checks add no k-points between the lines that a note describes, so a value can occasionally be off by several times what they show, above all where many bands cross near an edge, as in a supercell."}, "notes": ["Each mass is that of one parabolic band with as many electrons and the same conductivity or Seebeck coefficient.", "The values without an axis are for grains of all orientations side by side.", "While one sign of carrier conducts, the coefficient depends on how the relaxation time changes with energy, and not on its length. The second set of values has scattering in proportion to the density of states, which in doped crystals missed measurements by more, nearly always falling short, and sometimes had the wrong sign.", "The highest power factor is sought among the dopings of 10¹⁷ to 10²¹ per cm³ that give the coefficient the carriers' own sign, and leave the Fermi level within 0.5 eV of the gap.", "Doping only moves the Fermi level in the static crystal's bands, which is crude at 10²¹ per cm³. Phonon drag and polarons are left out, and whether the crystal can be so doped or so heated isn't calculated.", "The remaining notes are on the crystal's structure and ground state.", "The gap in r²SCAN is typically 20 to 30% too narrow, by our tests."], "caution": "Some of these results are doubtful; see the notes after them.", "structure": {"cell": {"a": 5.003, "c": 8.368}, "sites": [["K", "2a", 0, 0, 0], ["Zn", "2d", "1/3", "2/3", 0.25], ["C", "2f", "2/3", "1/3", 0.25], ["O", "6k", 0.3971, 0.0918, 0.25], ["F", "2c", "1/3", "2/3", 0]], "relaxed_in": "r²SCAN", "starting_structure": "a measured one from the Crystallography Open Database"}, "values": {"net_doping_per_cm3": [1e+18, 1e+19, 1e+20, 1e+21], "seebeck_coefficient_microvolt_per_K": {"300 K": [-425, -233, -79, null], "600 K": [-515, -319, -140, null], "900 K": [-568, -371, -184, null]}, "seebeck_coefficient_with_scattering_by_density_of_states_microvolt_per_K": {"300 K": [-380, -192, -54, null], "600 K": [-469, -274, -103, null], "900 K": [-521, -324, -142, null]}, "seebeck_coefficient_by_axis_microvolt_per_K": {"a": {"300 K": [-425, -232, -79, null], "600 K": [-515, -318, -139, null], "900 K": [-568, -370, -183, null]}, "c": {"300 K": [-426, -234, -80, null], "600 K": [-516, -320, -141, null], "900 K": [-570, -372, -185, null]}}, "conductivity_over_relaxation_time_1e18_per_ohm_m_s": {"300 K": [0.047, 0.47, 4.6, null], "600 K": [0.047, 0.46, 4.6, null], "900 K": [0.046, 0.46, 4.5, null]}, "conductivity_over_relaxation_time_by_axis_1e18_per_ohm_m_s": {"a": {"300 K": [0.049, 0.49, 4.8, null], "600 K": [0.048, 0.48, 4.7, null], "900 K": [0.047, 0.47, 4.6, null]}, "c": {"300 K": [0.044, 0.44, 4.4, null], "600 K": [0.044, 0.44, 4.3, null], "900 K": [0.043, 0.43, 4.3, null]}}, "fermi_level_above_the_conduction_band_bottom_eV": {"300 K": [-0.06, 0.01, 0.13, null], "600 K": [-0.18, -0.05, 0.11, null], "900 K": [-0.32, -0.13, 0.08, null]}, "conductivity_mass_in_electron_masses": {"300 K": [0.6, 0.6, 0.61, null], "600 K": [0.61, 0.61, 0.62, null], "900 K": [0.62, 0.62, 0.63, null]}, "seebeck_mass_in_electron_masses": {"300 K": [0.59, 0.59, 0.59, null], "600 K": [0.59, 0.59, 0.59, null], "900 K": [0.59, 0.6, 0.6, null]}, "highest_power_factor_over_relaxation_time_1e10_W_per_m_K2_s": {"300 K": 3.2, "600 K": 8.9, "900 K": 16}, "doping_at_that_power_factor_per_cm3": {"300 K": 4e+19, "600 K": 1e+20, "900 K": 2e+20}, "seebeck_coefficient_at_that_power_factor_microvolt_per_K": {"300 K": -131, "600 K": -132, "900 K": -133}, "gap_of_these_bands_eV": 6.29}, "ground_state": {"method": "r²SCAN", "program": "dft", "energy_above_hull_meV_per_atom": 0, "magnetic_order": "none"}, "notes_on_the_results": {"notes": ["The bands are r²SCAN's, corrected by a fit to HSE06's own levels at 38 k-points. Near the edges the fit misses a point that is left out of it by about 2 meV, on average.", "The bands have a gap of 6.29 eV, against a gap of 4.85 eV in r²SCAN with spin–orbit coupling.", "Within 0.3 eV of their bottom, the conduction bands have minima at Γ (one valley).", "The sums count the calculated bands' states within 1.2 eV of the band edges, with BoltzTraP2's limit on the Fermi function's argument (fd._FD_XMAX) set to 60. For the second set, our script finds the mean squared velocity at each energy in bins of 0.005 meV, on up to eight randomly shifted k-meshes.", "BoltzTraP2 interpolated the bands from 220 k-points that symmetry leaves distinct, and misses further points near the edges by about 1 meV. The crystal's lattice planes lie up to 8.4 Å apart, so each k-point near a band edge was put on a line of 20 across the zone, at right angles to those planes. As a check, the sums were repeated with lines of half as many, and with a Fourier series that is smoother from one line to the next, each time with other random shifts. That changes the given tables of Seebeck coefficients and conductivities by 4% or less, with a coefficient's size taken as at least 86 μV/K and at most 500.", "A null Seebeck coefficient at one doping is where the Fermi level would lie over 0.5 eV beyond the gap, which wasn't calculated."]}, "run_times": {"this_property": ["r²SCAN+SOC single point with band energies, 4 runs (14 atoms, 75 k-points): from 10 s (bands at 8 k-points) to 56 s (bands at 62 k-points) on 16 vCPUs (Intel Xeon), summing to 92 s.", "Gaussian-process model of a hybrid's correction to the bands, 3 runs: 1 to 2 s each on 4 vCPUs (AMD EPYC), summing to 5 s.", "HSE06+SOC single point with band energies, 2 runs (14 atoms, 32 k-points, light settings): 4.6 min (bands at 12 k-points) and 6.8 min (bands at 18 k-points) on 16 vCPUs (Intel Xeon).", "r²SCAN+SOC single point with band energies, 2 runs (14 atoms, 75 k-points): 38 s (bands at 80 k-points) and 40 s (bands at 81 k-points) on 16 vCPUs (Intel Xeon).", "BoltzTraP2, band interpolation and Boltzmann transport, 3 runs (14 atoms, 22 bands): from 33 s to 55 s (both of those: 220 irreducible k-points) on 4 vCPUs (AMD EPYC), summing to 2.1 min.", "BoltzTraP2, band interpolation and search for valleys (14 atoms, 22 bands, 65 irreducible k-points): 2 s on 4 vCPUs (AMD EPYC).", "Together these used 3.9 vCPU-hours."]}}